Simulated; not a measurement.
{"material": "ScNi₂ on 6H-SiC(000-1)", "family": "contacts to silicon carbide", "design": {"semiconductor": "6H-SiC", "face": "(000-1)", "contact": "ScNi2"}, "name": "ScNi₂ on 6H-SiC(000-1)", "semiconductor": "6H-SiC", "semiconductor_face": "(000-1)", "contact": "ScNi2", "contact_structure": "relaxed from COD 1522484", "contact_space_group": "Fd-3m", "spin": "none, so any magnetic order is left out", "terminating_element": null, "segregated_element": null, "method": "Periodic cells of alternating semiconductor and contact, each with two interfaces and its own orientation of the contact, which takes the strain. The learned potential PET-MAD chose each cell's endings and arrangement. Our DFT code then relaxed all but the semiconductor's middle in r²SCAN (PAW, 480 eV). A barrier joins r²SCAN's Fermi level to the bulk's HSE06 band edges through the electrostatic potential in that middle, with spin–orbit coupling in the valence edge. It is the named face's, and the interface energy is the mean of that face's and the opposite one's. The interface energy is against the bulk semiconductor and the strained contact, whose strain energy is the learned potential's, at the chemical potentials given, which are in the middle of any range that is left free, and against the pure element for any added atoms. That with no reservoir has each cell at the potentials that favour it least, of those that the two crystals allow. A relaxation has settled once its forces are under 0.12 eV/Å and the next step promises under 0.03 eV, or once they are under 0.35 eV/Å and two steps have gained under 0.03 eV.", "check_against_measurements": {"summary": "This method failed its comparison with measurements on such contacts. Against 8 published barriers of cleanly laid or reacted contacts on bare 6H-SiC, it was 0.39 eV off (root mean square), and 0.18 eV too high on average. Seven more, on oxygen-covered 3C-SiC, were 0.71 eV too low. Over all 15, the difference between two contacts was 0.51 eV off, which is worse than the 0.41 eV of predicting none, and had the right sign in only 12 of 23 pairs that differ by 0.2 eV or more. Most compounds, and interface energies, are unchecked. The calculated gaps are 0.11 to 0.14 eV under the measured ones in Hara's thesis (Kyoto University). So these values are this method's, and aren't known to be a real contact's.", "properties": {}}, "notes": ["with one cell, the barrier is that of the arrangement found, and another search could give a different one", "on this polar face the barrier is rough, as the potential's slope in the semiconductor's middle is followed in a straight line to the face", "every interface is clean and at 0 K; the search lets the outer 3 to 4 Å of each crystal mix, which for a reactive metal can take up most or all of the contact, as that may be only 11 Å thick", "the search is short and can miss the lowest arrangement, and the barriers have no image lowering or band bending", "the k-mesh is shifted to leave out the zone's centre, so states at a band's very edge aren't sampled; a negative barrier means that the Fermi level lies in the band, and its size is rough", "VASP supplied the band edges' small steps from the k-mesh to the true extrema, and the spin–orbit shift", "the search could add or remove outer atoms, so the element that meets the contact needn't be the one that usually ends this face"], "electron_barrier_eV": 0.88, "hole_barrier_eV": 2.03, "hse06_band_gap_eV": 2.91, "interface_energy_J_per_m2": 1.17, "interface_energy_with_no_reservoir_J_per_m2": 1.62, "values_are": "means over the cells", "cells_without_a_result": 0, "barrier_standard_error_eV": 0.27, "barrier_standard_error_is": "from the 0.27 eV by which such a contact's cells usually scatter", "chemical_potentials_against_the_elements_eV": {"Si": -0.36, "C": -0.36, "Sc": -0.75, "Ni": -0.38}, "cells": [{"contact_face": "(111)", "contact_strains_percent": [-2.9, -2.9], "area_angstrom2": 57.4, "formula": "C56Ni48Sc23Si63", "electron_barrier_eV": 0.88, "hole_barrier_eV": 2.03, "interface_energy_J_per_m2": 1.17, "rough_electron_barrier_at_the_opposite_face_eV": 1.03, "k_mesh": [4, 4, 1], "largest_force_eV_per_angstrom": 0.051, "relaxation_settled": true, "thickest_mixed_layer_angstrom": 0.0, "contact_atoms": 71, "contact_atoms_over_3.6_angstrom_from_the_semiconductors": 51, "structure_from_the_learned_potential": {"lattice_angstrom": [[6.153, 5.329, 0.0], [-7.692, 2.664, 0.0], [-3.766, 0.641, 38.02]], "species": ["Ni", "Ni", "Ni", "Ni", "Ni", "Ni", "Ni", "Ni", "Ni", "Sc", "Sc", "Ni", "Ni", "Sc", "Sc", "Sc", "Ni", "Si", "Si", "Si", "Si", "Si", "Si", "Si", "C", "C", "C", "C", "C", "C", "C", "Si", "Si", "Si", "Si", "Si", "Si", "Si", "C", "C", "C", "C", "C", "C", "C", "Si", "Si", "Si", "Si", "Si", "Si", "Si", "C", "C", "C", "C", "C", "C", "C", "Si", "Si", "Si", "Si", "Si", "Si", "Si", "C", "C", "C", "C", "C", "C", "C", "Si", "Si", "Si", "Si", "Si", "Si", "Si", "C", "C", "C", "C", "C", "C", "C", "Si", "Si", "Si", "Si", "Si", "Si", "Si", "C", "C", "C", "C", "C", "C", "C", "Si", "Si", "Si", "Si", "Si", "Si", "Si", "C", "C", "C", "C", "C", "C", "C", "Si", "Si", "Si", "Si", "Si", "Si", "Si", "C", "C", "C", "C", "C", "C", "C", "Si", "Si", "Si", "Si", "Si", "Si", "Si", "Ni", "Ni", "Ni", "Ni", "Ni", "Ni", "Ni", "Ni", "Ni", "Sc", "Sc", "Sc", "Ni", "Ni", "Ni", "Sc", "Sc", "Sc", "Ni", "Ni", "Ni", "Ni", "Ni", "Ni", "Ni", "Ni", "Ni", "Sc", "Sc", "Sc", "Ni", "Ni", "Ni", "Sc", "Sc", "Sc", "Ni", "Ni", "Ni", "Ni", "Ni", "Ni", "Ni", "Ni", "Ni", "Sc", "Sc", "Sc", "Ni", "Ni", "Ni", "Sc", "Sc", "Sc"], "cartesian_positions_angstrom": [[-2.229, 6.971, -14.798], [0.031, 1.146, -14.837], [1.698, 5.477, -14.774], [-5.215, 4.28, -14.817], [-3.664, 2.52, -14.71], [-0.612, 5.102, -14.689], [0.877, 3.295, -14.722], [-2.928, 4.753, -14.677], [3.959, 6.035, -14.382], [-1.522, 2.988, -13.062], [3.146, 3.852, -12.934], [-4.009, 4.028, -12.708], [0.673, 4.42, -12.668], [1.213, 1.131, -12.63], [1.737, 6.653, -12.567], [-1.534, 6.151, -12.52], [-1.553, 0.762, -11.837], [-4.541, 4.412, -10.502], [1.46, 4.428, -10.486], [-0.005, 7.156, -10.413], [-1.511, 4.402, -10.388], [4.58, 4.41, -10.352], [-3.008, 1.813, -10.322], [-0.054, 1.818, -10.325], [1.549, 6.244, -9.824], [-6.151, 3.601, -9.813], [3.032, 3.534, -9.817], [-1.531, 6.209, -9.807], [-3.05, 3.564, -9.702], [-1.532, 0.857, -9.689], [-0.008, 3.56, -9.681], [3.059, 3.547, -7.903], [1.542, 6.226, -7.898], [-6.15, 3.569, -7.894], [-1.533, 6.214, -7.884], [-3.07, 3.559, -7.838], [-0.001, 3.554, -7.825], [-1.538, 0.88, -7.819], [-4.621, 2.667, -7.264], [-1.524, 7.989, -7.26], [-3.08, 5.345, -7.261], [3.065, 5.321, -7.26], [0.005, 5.341, -7.256], [1.542, 2.662, -7.242], [-1.539, 2.66, -7.22], [-4.617, 2.665, -5.357], [-3.077, 5.337, -5.355], [-1.538, 2.664, -5.334], [0.003, 5.336, -5.352], [0.008, -0.002, -5.352], [1.544, 2.662, -5.347], [3.07, 5.325, -5.354], [-6.152, 3.552, -4.72], [3.077, 3.553, -4.72], [-3.08, 3.557, -4.724], [-1.536, 6.218, -4.723], [-1.538, 0.882, -4.724], [0.004, 3.556, -4.721], [1.539, 6.22, -4.722], [-6.153, 3.553, -2.831], [3.077, 3.553, -2.831], [-3.077, 3.553, -2.831], [-1.538, 6.217, -2.831], [-1.538, 0.888, -2.831], [0.0, 3.553, -2.831], [1.538, 6.217, -2.831], [0.0, 1.776, -2.204], [1.538, 4.441, -2.204], [-4.615, 4.441, -2.204], [4.615, 4.441, -2.204], [-3.077, 1.776, -2.204], [-1.538, 4.441, -2.204], [0.0, 7.105, -2.204], [0.0, 1.776, -0.317], [1.538, 4.441, -0.317], [-4.615, 4.441, -0.317], [4.615, 4.441, -0.317], [-3.077, 1.776, -0.317], [-1.538, 4.441, -0.317], [0.0, 7.105, -0.317], [-4.615, 2.664, 0.307], [-3.077, 5.329, 0.307], [-1.538, 2.664, 0.307], [0.0, 5.329, 0.307], [0.0, 0.0, 0.307], [1.538, 2.664, 0.307], [3.077, 5.329, 0.307], [-4.615, 2.664, 2.2], [-3.077, 5.329, 2.2], [-1.538, 2.664, 2.2], [0.0, 5.329, 2.2], [0.0, 0.0, 2.2], [1.538, 2.664, 2.2], [3.077, 5.329, 2.2], [0.0, 1.776, 2.831], [1.538, 4.441, 2.831], [-4.615, 4.441, 2.831], [4.615, 4.441, 2.831], [-3.077, 1.776, 2.831], [-1.538, 4.441, 2.831], [0.0, 7.105, 2.831], [-0.0, 1.774, 4.717], [1.526, 4.453, 4.726], [-4.618, 4.444, 4.7], [4.62, 4.438, 4.7], [-3.082, 1.757, 4.726], [-1.542, 4.434, 4.7], [0.018, 7.107, 4.726], [-6.145, 3.562, 5.355], [3.07, 3.563, 5.316], [-3.085, 3.539, 5.316], [-1.524, 6.214, 5.316], [-1.532, 0.872, 5.355], [-0.015, 3.552, 5.354], [1.538, 6.215, 5.438], [-1.51, 6.209, 7.175], [-3.095, 3.527, 7.175], [3.066, 3.577, 7.175], [-0.039, 3.553, 7.238], [-1.522, 0.85, 7.239], [-6.131, 3.582, 7.239], [1.538, 6.214, 7.394], [-3.077, 5.326, 7.696], [-7.638, 2.639, 7.835], [-1.584, 2.626, 7.835], [1.53, 2.719, 7.836], [-4.612, 2.724, 7.947], [3.13, 5.291, 7.947], [-0.057, 5.297, 7.947], [-3.079, 5.327, 9.497], [-1.246, 7.841, 9.691], [-1.816, 2.488, 9.691], [1.524, 2.993, 9.692], [-4.596, 3.058, 9.881], [-0.352, 5.145, 9.881], [3.411, 5.114, 9.882], [-0.224, 3.114, 11.048], [1.272, 1.299, 11.049], [-1.048, 0.913, 11.047], [-2.118, 6.396, 11.132], [-2.631, 3.962, 11.134], [3.209, 2.958, 11.135], [0.311, 6.893, 11.15], [-3.413, 1.61, 11.151], [1.565, 4.811, 11.152], [3.848, 5.082, 12.773], [-4.789, 3.453, 12.773], [-0.598, 4.783, 12.774], [-0.002, 1.778, 13.16], [1.54, 6.214, 13.246], [-3.078, 5.327, 13.244], [-1.06, 7.344, 13.692], [-2.342, 2.574, 13.695], [1.861, 3.403, 13.695], [4.352, 3.986, 15.254], [-0.26, 3.112, 15.256], [-4.86, 2.216, 15.258], [-1.799, 4.895, 15.256], [1.285, 1.333, 15.248], [2.812, 5.762, 15.263], [-4.093, 4.437, 15.258], [-1.028, 0.882, 15.255], [0.508, 5.341, 15.259], [-2.572, 2.668, 16.711], [-1.028, 7.099, 16.715], [2.057, 3.558, 16.714], [4.116, 5.316, 17.271], [-0.515, 4.448, 17.269], [-5.143, 3.555, 17.264], [-3.079, 5.33, 17.81], [-0.003, 1.776, 17.807], [1.535, 6.217, 17.797], [-2.31, 1.329, 19.259], [-0.768, 5.773, 19.297], [2.302, 2.221, 19.286], [5.383, 4.885, 19.324], [0.766, 3.995, 19.283], [-3.851, 3.112, 19.253], [3.077, 4.442, 19.279], [-1.544, 3.556, 19.275], [-6.156, 2.664, 19.299], [-3.094, 5.37, 20.766], [-0.056, 1.755, 20.767], [1.572, 6.206, 20.737], [-2.598, 2.67, 21.254], [-0.972, 7.092, 21.352], [2.047, 3.552, 21.297], [4.092, 5.319, 22.19], [-0.532, 4.453, 21.897], [-5.169, 3.575, 21.869]]}, "structure_relaxed_in_r2scan": {"lattice_angstrom": [[6.153, 5.329, 0.0], [-7.692, 2.664, 0.0], [-3.783, 0.625, 38.019]], "species": ["Ni", "Ni", "Ni", "Ni", "Ni", "Ni", "Ni", "Ni", "Ni", "Sc", "Sc", "Ni", "Ni", "Sc", "Sc", "Sc", "Ni", "Si", "Si", "Si", "Si", "Si", "Si", "Si", "C", "C", "C", "C", "C", "C", "C", "Si", "Si", "Si", "Si", "Si", "Si", "Si", "C", "C", "C", "C", "C", "C", "C", "Si", "Si", "Si", "Si", "Si", "Si", "Si", "C", "C", "C", "C", "C", "C", "C", "Si", "Si", "Si", "Si", "Si", "Si", "Si", "C", "C", "C", "C", "C", "C", "C", "Si", "Si", "Si", "Si", "Si", "Si", "Si", "C", "C", "C", "C", "C", "C", "C", "Si", "Si", "Si", "Si", "Si", "Si", "Si", "C", "C", "C", "C", "C", "C", "C", "Si", "Si", "Si", "Si", "Si", "Si", "Si", "C", "C", "C", "C", "C", "C", "C", "Si", "Si", "Si", "Si", "Si", "Si", "Si", "C", "C", "C", "C", "C", "C", "C", "Si", "Si", "Si", "Si", "Si", "Si", "Si", "Ni", "Ni", "Ni", "Ni", "Ni", "Ni", "Ni", "Ni", "Ni", "Sc", "Sc", "Sc", "Ni", "Ni", "Ni", "Sc", "Sc", "Sc", "Ni", "Ni", "Ni", "Ni", "Ni", "Ni", "Ni", "Ni", "Ni", "Sc", "Sc", "Sc", "Ni", "Ni", "Ni", "Sc", "Sc", "Sc", "Ni", "Ni", "Ni", "Ni", "Ni", "Ni", "Ni", "Ni", "Ni", "Sc", "Sc", "Sc", "Ni", "Ni", "Ni", "Sc", "Sc", "Sc"], "cartesian_positions_angstrom": [[-2.185, 6.967, -14.767], [0.066, 1.137, -14.823], [1.712, 5.473, -14.766], [-5.186, 4.276, -14.781], [-3.65, 2.52, -14.678], [-0.587, 5.102, -14.675], [0.896, 3.3, -14.723], [-2.912, 4.743, -14.679], [3.976, 6.011, -14.417], [-1.468, 2.957, -13.094], [3.158, 3.823, -12.973], [-3.92, 4.034, -12.657], [0.7, 4.386, -12.642], [1.253, 1.136, -12.634], [1.756, 6.622, -12.566], [-1.532, 6.098, -12.507], [-1.553, 0.746, -11.858], [-4.547, 4.428, -10.475], [1.476, 4.426, -10.474], [-0.006, 7.149, -10.417], [-1.52, 4.376, -10.412], [4.569, 4.401, -10.361], [-3.013, 1.816, -10.327], [-0.047, 1.814, -10.348], [1.546, 6.24, -9.819], [-6.152, 3.591, -9.808], [3.033, 3.536, -9.778], [-1.537, 6.198, -9.824], [-3.053, 3.559, -9.69], [-1.533, 0.859, -9.697], [-0.01, 3.551, -9.686], [3.058, 3.549, -7.886], [1.539, 6.23, -7.9], [-6.153, 3.569, -7.895], [-1.538, 6.21, -7.9], [-3.072, 3.558, -7.837], [-0.003, 3.551, -7.835], [-1.539, 0.879, -7.83], [-4.624, 2.67, -7.253], [-1.528, 7.986, -7.261], [-3.08, 5.342, -7.252], [3.063, 5.327, -7.252], [0.002, 5.339, -7.257], [1.537, 2.662, -7.233], [-1.54, 2.658, -7.217], [-4.621, 2.665, -5.355], [-3.077, 5.336, -5.354], [-1.539, 2.662, -5.337], [0.0, 5.335, -5.356], [0.004, -0.004, -5.356], [1.54, 2.662, -5.347], [3.069, 5.328, -5.353], [-6.155, 3.552, -4.717], [3.076, 3.553, -4.718], [-3.08, 3.556, -4.721], [-1.538, 6.217, -4.72], [-1.539, 0.883, -4.72], [0.001, 3.556, -4.718], [1.537, 6.22, -4.72], [-6.153, 3.553, -2.831], [3.077, 3.553, -2.831], [-3.077, 3.553, -2.831], [-1.538, 6.217, -2.831], [-1.538, 0.888, -2.831], [0.0, 3.553, -2.831], [1.538, 6.217, -2.831], [0.0, 1.776, -2.204], [1.538, 4.441, -2.204], [-4.615, 4.441, -2.204], [4.615, 4.441, -2.204], [-3.077, 1.776, -2.204], [-1.538, 4.441, -2.204], [0.0, 7.105, -2.204], [0.0, 1.776, -0.317], [1.538, 4.441, -0.317], [-4.615, 4.441, -0.317], [4.615, 4.441, -0.317], [-3.077, 1.776, -0.317], [-1.538, 4.441, -0.317], [0.0, 7.105, -0.317], [-4.615, 2.664, 0.307], [-3.077, 5.329, 0.307], [-1.538, 2.664, 0.307], [0.0, 5.329, 0.307], [0.0, 0.0, 0.307], [1.538, 2.664, 0.307], [3.077, 5.329, 0.307], [-4.615, 2.664, 2.2], [-3.077, 5.329, 2.2], [-1.538, 2.664, 2.2], [0.0, 5.329, 2.2], [0.0, 0.0, 2.2], [1.538, 2.664, 2.2], [3.077, 5.329, 2.2], [0.0, 1.776, 2.831], [1.538, 4.441, 2.831], [-4.615, 4.441, 2.831], [4.615, 4.441, 2.831], [-3.077, 1.776, 2.831], [-1.538, 4.441, 2.831], [0.0, 7.105, 2.831], [0.0, 1.778, 4.722], [1.528, 4.454, 4.73], [-4.618, 4.446, 4.706], [4.62, 4.442, 4.705], [-3.082, 1.762, 4.731], [-1.541, 4.438, 4.706], [0.016, 7.11, 4.73], [-6.146, 3.566, 5.353], [3.072, 3.565, 5.313], [-3.084, 3.544, 5.315], [-1.526, 6.217, 5.314], [-1.532, 0.877, 5.352], [-0.014, 3.556, 5.352], [1.537, 6.219, 5.433], [-1.514, 6.215, 7.179], [-3.094, 3.536, 7.181], [3.068, 3.578, 7.178], [-0.037, 3.558, 7.242], [-1.524, 0.857, 7.242], [-6.133, 3.584, 7.244], [1.538, 6.219, 7.399], [-3.077, 5.332, 7.699], [-7.641, 2.644, 7.833], [-1.584, 2.632, 7.832], [1.531, 2.722, 7.832], [-4.611, 2.733, 7.942], [3.13, 5.293, 7.94], [-0.061, 5.302, 7.943], [-3.078, 5.337, 9.506], [-1.272, 7.835, 9.686], [-1.806, 2.513, 9.685], [1.541, 2.982, 9.686], [-4.596, 3.057, 9.87], [-0.344, 5.153, 9.871], [3.395, 5.118, 9.866], [-0.217, 3.132, 11.034], [1.28, 1.291, 11.028], [-1.069, 0.912, 11.028], [-2.108, 6.394, 11.156], [-2.639, 3.961, 11.144], [3.208, 2.969, 11.152], [0.298, 6.899, 11.147], [-3.409, 1.623, 11.143], [1.57, 4.811, 11.144], [3.841, 5.08, 12.767], [-4.782, 3.441, 12.769], [-0.594, 4.797, 12.767], [-0.001, 1.756, 13.179], [1.543, 6.214, 13.279], [-3.083, 5.329, 13.248], [-1.06, 7.358, 13.711], [-2.316, 2.568, 13.691], [1.839, 3.386, 13.685], [4.352, 3.982, 15.255], [-0.262, 3.111, 15.27], [-4.852, 2.216, 15.264], [-1.796, 4.888, 15.245], [1.291, 1.33, 15.281], [2.815, 5.757, 15.269], [-4.092, 4.436, 15.258], [-1.027, 0.873, 15.282], [0.513, 5.335, 15.264], [-2.568, 2.652, 16.721], [-1.021, 7.082, 16.741], [2.054, 3.549, 16.721], [4.114, 5.3, 17.284], [-0.524, 4.441, 17.272], [-5.127, 3.545, 17.282], [-3.081, 5.319, 17.798], [0.001, 1.769, 17.807], [1.54, 6.212, 17.808], [-2.306, 1.321, 19.27], [-0.766, 5.764, 19.313], [2.298, 2.217, 19.295], [5.381, 4.873, 19.339], [0.764, 3.988, 19.29], [-3.85, 3.104, 19.29], [3.078, 4.434, 19.3], [-1.544, 3.547, 19.289], [-6.152, 2.654, 19.314], [-3.099, 5.359, 20.759], [-0.053, 1.735, 20.764], [1.588, 6.194, 20.756], [-2.571, 2.664, 21.282], [-0.972, 7.08, 21.375], [2.045, 3.534, 21.317], [4.108, 5.303, 22.162], [-0.517, 4.444, 21.874], [-5.168, 3.554, 21.857]]}}], "notes_on_the_results": {"notes": ["the search could add or remove atoms at the chemical potentials given, as if from a reservoir, and the interface energy includes what that gained; had the two crystals been their only source, with pure elements left over, the same cells would give 1.62 J/m², or less if those elements reacted in turn"]}, "run_times": ["structure search with the learned potential PET-MAD, 2 runs (190 to 242 atoms): 767 to 1,622 s each on 16 vCPUs (AMD EPYC, Intel Xeon).", "r²SCAN relaxation in our DFT code (190 atoms): 180 s on 16 vCPUs (Intel Xeon).", "r²SCAN single point in our DFT code (190 atoms): 1,756 s on 16 vCPUs (AMD EPYC)."]}